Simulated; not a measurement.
{"formula": "Ta5RhIr4", "space_group": "P4/mmm", "property": "relaxed structure and formation energy", "method": {"name": "r²SCAN", "program": "dft", "known_error": "On alloys and other crystals with few anions or none in our tests, it missed measured formation enthalpies by 0.05 eV per atom and volumes by 1.5% on average. Its competing phases and elements may have used any of our builds. Put on one zero, their energies agreed within 0.13 meV per atom in nine of ten, but about one magnetic run in fifty ended in another state."}, "notes": ["A learned potential took the relaxation's first steps, and DFT finished it. No distortion of lower symmetry was looked for, except any that an order of spins or orbitals brings, so the crystal may be unstable against one.", "The values with spin–orbit coupling rest on a further run, with no atom moved. All the others leave it out.", "The hull is built from a list of measured and predicted phases of these elements, in the same method. Most of those were relaxed by a learned potential and then loosely by DFT, which in a few left the potential's cell as it was.", "In our tests the cohesive energies of 22 transition metals missed by 0.4 eV per atom on average, and a compound carries its elements' errors in proportion.", "The states at the Fermi level are averaged over about 0.1 eV.", "A label such as Ta1 counts that element's sites, in the structure's order.", "The formation energy is relative to bcc Ta, fcc Rh and fcc Ir.", "Our list of phases has no other structure of this formula, so none was compared."], "values": {"formation_energy_eV_per_atom": -0.621, "energy_above_hull_meV_per_atom": 18, "cohesive_energy_eV_per_atom": 7.99, "band_gap_eV": 0.0, "states_at_fermi_level_per_eV_per_atom": 0.69, "unenhanced_sommerfeld_coefficient_mJ_per_K2_per_mol_of_atoms": 1.63, "density_g_per_cm3": 18.69, "volume_Å3_per_atom": 15.79, "magnetic_order": "none", "formation_energy_with_spin_orbit_eV_per_atom": -0.624, "band_gap_with_spin_orbit_eV": 0.0, "states_at_fermi_level_with_spin_orbit_per_eV_per_atom": 0.71, "dimensions_of_bonding": 3, "is_polar": false, "nearest_neighbours_Å": {"Ta–Ir": 2.79, "Ta–Rh": 2.79}, "neighbours": {"Ta1": "8 Ir at 2.79 Å and 4 Ta at 2.87 Å [cuboctahedron]", "Ta2": "8 Ir at 2.80 Å and 4 Ta at 2.87 Å [cuboctahedron]", "Ta3": "4 Rh at 2.79 Å, 4 Ir at 2.79 Å and 4 Ta at 2.87 Å [cuboctahedron]", "Rh": "8 Ta at 2.79 Å and 4 Rh at 2.87 Å [cuboctahedron]", "Ir1": "8 Ta (4 at 2.79 and 4 at 2.80 Å) and 4 Ir at 2.87 Å [cuboctahedron]", "Ir2": "8 Ta (4 at 2.79 and 4 at 2.80 Å) and 4 Ir at 2.87 Å [cuboctahedron]"}, "shortest_distances_of_other_pairs_Å": {"Rh–Ir": 3.82}, "lowest_mixture_of_other_formulas": [{"formula": "TaIr", "space_group": "Cmcm", "share_of_atoms": 0.75, "formation_energy_eV_per_atom": -0.652, "structure_is_by_analogy": true}, {"formula": "TaRh2", "space_group": "I4_1/amd", "share_of_atoms": 0.15, "formation_energy_eV_per_atom": -0.633, "structure_is_from": "our own calculations"}, {"formula": "Ta3Ir", "space_group": "Pm-3n", "share_of_atoms": 0.1, "formation_energy_eV_per_atom": -0.542, "structure_is_by_analogy": true}], "energy_above_that_mixture_meV_per_atom": 18}, "structure": {"cell": {"a": 2.867, "c": 19.209}, "sites": [["Ta", "1a", 0, 0, 0], ["Ta", "2g", 0, 0, 0.2005], ["Ta", "2g", 0, 0, 0.4005], ["Rh", "1d", 0.5, 0.5, 0.5], ["Ir", "2h", 0.5, 0.5, 0.1], ["Ir", "2h", 0.5, 0.5, 0.3009]], "relaxed_in": "r²SCAN", "before_relaxation": {"source": "a calculated one from the Alexandria database", "space_group": "P4/mmm", "cell": {"a": 2.893, "c": 19.25}, "sites": [["Ta", "1a", 0, 0, 0], ["Ta", "2g", 0, 0, 0.2005], ["Ta", "2g", 0, 0, 0.4002], ["Rh", "1d", 0.5, 0.5, 0.5], ["Ir", "2h", 0.5, 0.5, 0.1], ["Ir", "2h", 0.5, 0.5, 0.301]]}}, "notes_on_the_results": {"notes": ["The TaIr in the mixture lies 11 meV per atom below a measured form, which is in space group Pmma (COD 1523600).", "No lower state came from starting with parallel or opposed spins."]}, "run_times": {"relaxation_and_ground_state": ["The learned potential PET-MAD, first guess at the structure, which DFT may not use (10 atoms): 16 s on 4 vCPUs (AMD EPYC).", "r²SCAN single point, 22 runs: from 10 s (10 atoms, 196 k-points, light settings) to 32 s (20 atoms, 98 k-points, spin-polarised, light settings) on 4 vCPUs (AMD EPYC), summing to 6.6 min.", "r²SCAN single point, 2 runs (20 atoms, spin-polarised, light settings): 10 s (121 k-points) and 13 s (144 k-points) on 16 vCPUs (AMD EPYC).", "r²SCAN relaxation (10 atoms, 242 k-points, 5 steps): 25 s on 4 vCPUs (AMD EPYC).", "r²SCAN relaxation (10 atoms, 576 k-points, 4 steps): 11 s on 16 vCPUs (AMD EPYC).", "r²SCAN single point with band energies (10 atoms, 288 k-points, bands at 155 k-points): 12 s on 16 vCPUs (AMD EPYC).", "r²SCAN single point with density of states (10 atoms, 162 k-points, 1,296-point k-mesh for the density of states): 26 s on 4 vCPUs (AMD EPYC).", "r²SCAN+SOC single point with density of states (10 atoms, 162 k-points, 1,296-point k-mesh for the density of states): 25 s on 16 vCPUs (AMD EPYC).", "Together these used 50 vCPU-minutes."]}}